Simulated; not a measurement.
{"material": "amorphous La₃₂Zr₂₉Mg₂₁Hf₁₈ oxide", "nominal_atomic_percent": {"Hf": 6.84, "La": 12.17, "Mg": 7.98, "O": 61.98, "Zr": 11.03}, "how_its_cells_were_made": "The learned potential PET-MAD-S 1.6 cooled 6 melts of about 100 atoms (starting temperature 3900 to 4500 K) at 86 to 99 K/ps, with its pressure corrected to DFT's, to 45% of their starting temperature, and then to 300 K in a few ps. VASP, in r²SCAN+rVV10 without spin, then relaxed each glass's atoms and volume at 0 K. Springs kept the hot anions from pairing. So fast a quench leaves more disorder than a real glass has, and the composition may really crystallise or unmix.", "cell": "Number 1 of 6. One cell's values scatter about the glass's.", "atoms_in_the_cell": {"Hf": 7, "La": 12, "Mg": 8, "O": 62, "Zr": 11}, "structure": {"method": "A learned potential's quench, last relaxed in r²SCAN+rVV10 by our DFT code.", "cubic_cell_side_angstrom": 11.244, "positions_angstrom": {"Hf": [[8.6, 3.97, 1.35], [4.27, 10.78, 10.07], [6.77, 5.77, 6.93], [4.54, 4.7, 9.97], [11.07, 6.12, 1.2], [7.99, 6.25, 3.7], [0.52, 11.2, 0.06]], "La": [[0.24, 2.71, 2.53], [7.34, 10.03, 7.24], [4.6, 7.81, 5.31], [4.75, 0.21, 4.72], [5.52, 7.81, 9.58], [1.85, 2.37, 9.56], [1.76, 2.37, 5.94], [10.56, 5.1, 6.94], [5.05, 4.1, 4.15], [8.03, 0.58, 10.31], [3.72, 7.35, 1.75], [1.47, 7.71, 9.73]], "Mg": [[4.51, 10.51, 1.74], [6.85, 6.16, 0.91], [8.65, 6.01, 9.91], [7.43, 3.79, 9.03], [10.58, 10.26, 8.64], [8.05, 3.21, 5.67], [5.65, 2.48, 0.32], [10.19, 1.84, 8.06]], "O": [[8.6, 8.24, 3.87], [1.01, 0.8, 7.56], [1.49, 1.74, 0.72], [0.47, 5.2, 2.94], [6.33, 6.25, 4.89], [7.72, 4.63, 10.93], [6.14, 10.43, 9.42], [6.33, 9.64, 5.11], [9.55, 11.07, 7.11], [4.71, 9.05, 3.13], [6.57, 7.35, 2.43], [7.62, 7.44, 10.78], [8.38, 9.66, 1.46], [4.26, 9.23, 0.21], [2.56, 7.27, 6.24], [3.34, 0.38, 2.81], [1.66, 4.68, 5.85], [4.61, 0.77, 0.34], [7.04, 4.68, 2.6], [3.73, 3.4, 0.07], [10.93, 9.94, 4.71], [8.84, 9.68, 9.48], [0.4, 1.39, 4.45], [11.18, 9.42, 10.55], [6.01, 0.64, 6.88], [3.64, 5.97, 3.7], [6.09, 5.51, 8.91], [8.43, 2.13, 8.89], [5.28, 2.53, 2.34], [3.43, 3.75, 8.35], [5.73, 2.88, 9.59], [1.67, 6.7, 0.63], [0.05, 6.93, 5.4], [6.22, 11.11, 2.6], [3.48, 6.33, 9.25], [8.55, 5.36, 8.12], [3.73, 0.9, 8.47], [2.89, 10.16, 5.85], [7.55, 2.11, 0.86], [10.6, 8.12, 1.69], [10.84, 11.12, 1.82], [6.51, 7.78, 7.36], [1.88, 8.02, 3.78], [10.54, 4.12, 0.75], [9.07, 5.94, 1.94], [9.16, 2.67, 2.88], [2.14, 11.01, 10.1], [0.8, 9.24, 7.66], [4.66, 5.65, 6.58], [3.61, 9.24, 8.73], [0.97, 6.14, 8.22], [6.61, 3.65, 6.96], [8.53, 5.15, 5.36], [4.1, 2.36, 5.81], [2.58, 3.16, 3.29], [10.3, 6.79, 10.6], [9.74, 2.42, 6.13], [0.35, 3.29, 8.12], [5.03, 6.07, 0.19], [8.68, 11.23, 3.85], [10.64, 0.79, 9.93], [6.77, 2.23, 4.55]], "Zr": [[7.42, 1.49, 2.88], [2.8, 5.6, 7.42], [1.05, 8.65, 5.54], [2.39, 10.56, 7.73], [10.02, 0.56, 5.28], [6.88, 9.21, 3.13], [1.65, 6.03, 4.28], [9.28, 8.58, 11.16], [10.02, 9.59, 2.88], [3.35, 2.08, 1.81], [5.15, 2.26, 7.59]]}}, "density": {"method": "The volume that VASP's r²SCAN+rVV10 gave after the learned potential's quench.", "known_error": "It was 4% from the measured density (root mean square) in 45 oxide glasses and dense films.", "g_per_cm3": 5.97}, "thermal_conductivity": {"method": "Calculated by the harmonic theory of Allen and Feldman, in r²SCAN+rVV10 without spin, by our plane-wave PAW DFT code. That relaxed the cell's atoms again at its volume, to 0.003 eV/Å, and found its force constants by perturbation theory, at 500 eV and Γ. They were interpolated to 4×4×4 wavevectors, with the long-ranged forces of the Born charges. A mode's diffusivity sums its couplings to the others by the heat flux, and we gave that sum's delta function a Gaussian's standard deviation of 1.1 meV, which is four spacings of the lower half of the modes. The modes have Bose–Einstein statistics, and the structure is frozen at every temperature. Anharmonicity, the long free paths of sound waves, any electrons' heat and a film's interfaces are left out.", "known_error": "It usually reads low, and it failed its check on films. For about 55 bulk oxide glasses at room temperature, it gave a median 0.8 of the measured value, and 0.65 to 1.1 for eight in ten. About a quarter of those were measured as diffusivities, which we multiplied by our own heat capacities. For 19 oxide and nitride films the median was 0.8 too, but that range was 0.5 to 1.6, and it predicted the changes between one laboratory's films no better than assuming none. In–Zn and In–Ga–Zn oxides read 0.45 to 0.75, and no oxide of Hf or Zr could be checked. Other temperatures are nearly unchecked, and the cold values can be much lower still, as Si₃N₄'s was at 100 K.", "at_300_k_w_per_m_k": 0.77, "along_x_y_and_z_at_300_k_w_per_m_k": [0.715, 0.812, 0.781], "by_temperature_w_per_m_k": {"100 K": 0.386, "150 K": 0.536, "200 K": 0.643, "250 K": 0.718, "300 K": 0.77, "400 K": 0.832, "500 K": 0.866, "600 K": 0.886}}, "dielectric_response": {"method": "Perturbation theory in r²SCAN+rVV10 by our DFT code, on a shifted 2×2×2 mesh, with the ions' part from the harmonic modes at Γ. One soft mode can dominate that part in a cell.", "known_error": "These weren't themselves checked against measurements. In 356 oxide cells both constants were a median 2% above those of a method in VASP, whose static constant erred by about 25% against measured oxides. That one was 1.6 to 1.8 times too high for five of nine films with much La or Zr, and only 0.4 to 0.6 of the four highest measured constants, those of Nb₂O₅, SrTa₂O₆, LaLuO₃ and a bismuth borate.", "electronic_dielectric_constant": 4.02, "static_dielectric_constant": 18.9, "mean_born_charges_e": {"Hf": 4.8, "La": 4.15, "Mg": 2.06, "O": -2.47, "Zr": 4.82}}, "run_times": ["r²SCAN+rVV10 relaxation, perturbation theory with a field and Allen–Feldman sums in our DFT code (100 atoms): 731 s on 16 vCPUs (AMD EPYC)."]}